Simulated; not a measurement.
{"formula": "EuIrP", "space_group": "P2_13", "property": "Bader charges", "method": {"name": "r²SCAN, with Bader's analysis of the density", "program": "our DFT code", "known_error": "In our tests on over 100 crystals, our DFT code's and VASP's mean charges of an element differed by 0.01 e in the median, and by about 0.3 e at most, in perchlorates, where our DFT code's match a calculation with all the electrons."}, "notes": ["A Bader charge is not an oxidation state: in a salt it's usually smaller, and in an alloy it also counts how the atoms share the space.", "Our own script averages the atoms' charges, and gives any maximum of the density on a bond between two like atoms of a non-metal or metalloid to those atoms.", "Electrons between the atoms, as in an electride, count as an atom's unless the density has a maximum there.", "The values leave out spin–orbit coupling.", "The remaining notes are on the crystal's structure and ground state.", "r²SCAN puts Eu's filled 4f levels too high, which narrows the gap of a compound of divalent Eu or closes it, and its volume can be 5% too small. It also binds trivalent Eu too weakly, by about 0.6 eV for each Eu atom beyond its usual error, in our test against measurement.", "r²SCAN can choose the wrong magnetic order in a metal."], "caution": "The crystal's structure or ground state is in some doubt; see the notes after the results.", "values": {"mean_charges_e": {"Eu": 1.4, "Ir": -0.95, "P": -0.45}, "mean_basin_volumes_Å3": {"Eu": 19.3, "Ir": 24.1, "P": 17.7}}, "structure": {"cell": {"a": 6.252}, "sites": [["Eu", "4a", 0.1114, 0.1114, 0.1114], ["Ir", "4a", 0.4147, 0.4147, 0.4147], ["P", "4a", 0.8323, 0.8323, 0.8323]], "relaxed_in": "r²SCAN", "starting_structure": "a calculated one from the Materials Project"}, "ground_state": {"method": "r²SCAN", "program": "our DFT code", "energy_above_hull_meV_per_atom": 0, "magnetic_order": "ferromagnetic", "kind_of_order_is_decided_in_this_method": false}, "notes_on_the_results": {"notes": ["The remaining notes are on the crystal's structure and ground state.", "The magnetic order is undecided, since the lowest states are too close to rank with confidence.", "Spin–orbit coupling takes the ground state's density of states at the Fermi level from 0.80 to 1.07 per eV per atom. So large a change may come from a sharp peak, and is then unreliable."]}, "run_times": {"this_property": ["Our DFT code, r²SCAN single point with Bader charges (12 atoms, 432 k-points, spin-polarised): 47 s on 16 vCPUs (AMD EPYC)."]}}